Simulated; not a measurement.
{"formula": "MnAu6Zn8", "space_group": "R-3", "property": "orbital make-up of the electronic states", "method": {"name": "r²SCAN, with Löwdin's projections of the states", "program": "our DFT code", "known_error": "In our tests on 61 crystals, our DFT code and VASP agreed within 0.05 eV on a centre and 1 point on a share nine times in ten, but another choice of orbitals often changes a share by 10 to 60% of itself, and typically moves a centre by 0.1 eV, or by 0.3 for an early metal's d and 0.7 for a metal's p."}, "notes": ["Our DFT code projects the states on free atoms' orbitals, made orthogonal by Löwdin's method, and our own script averages over energy, so counts and shares are approximate.", "A shell's centre is the mean energy of the middle 80% of its filled states, over all its element's atoms, and its marks are the means around their 10% and 90% points. Its count includes its share of the bonds, so a formally empty shell has one too.", "In our tests against measurement (in arXiv:1505.05245 and arXiv:2007.11150), r²SCAN put the d states of Zn and Cd 1.6 to 3.2 eV too high.", "Energies are from the Fermi level, and states are counted down to −12 eV, or −17 for Zn 3d. A shell may have gaps between its marks, so its centre is a mean and needn't be a level. Weight in a distant band can pull a mark far out, and the centre too.", "Densities of states are of both spins, and are converged to about 5%, except beside narrow peaks and in dips. Those at the Fermi level are averaged over about 0.1 eV, so beside a steep edge they take in its tail.", "These states are calculated without spin–orbit coupling, which would split Au 5d.", "The remaining notes are on the crystal's structure and ground state.", "r²SCAN can give a metal moments that are too large, or that the real one lacks, and can choose the wrong order."], "caution": "Some of these results are doubtful; see the notes after them.", "structure": {"cell": {"a": 7.515, "c": 15.956}, "sites": [["Mn", "3a", 0, 0, 0], ["Au", "18f", 0.0011, 0.3398, 0.0559], ["Zn", "6c", 0, 0, 0.3327], ["Zn", "18f", 0.0005, 0.6764, 0.118]], "relaxed_in": "r²SCAN", "starting_structure": "a calculated one from the Alexandria database"}, "values": {"filled_shells": {"Mn 3d": {"electrons_per_atom": 5.5, "centre_eV": -3.57, "lower_mark_eV": -5.7, "upper_mark_eV": -2.0}, "Au 5d": {"electrons_per_atom": 9.8, "centre_eV": -5.16, "lower_mark_eV": -7.1, "upper_mark_eV": -3.8}, "Zn 3d": {"electrons_per_atom": 10.0, "centre_eV": -7.47, "lower_mark_eV": -8.0, "upper_mark_eV": -6.4}}, "states_at_the_fermi_level_per_eV_per_atom": 0.32, "mean_states_per_eV_per_atom_in_ranges_from_the_fermi_level": {"−1.5 to 0 eV": 0.31, "−0.3 to 0 eV": 0.31, "0 to 0.3 eV": 0.28, "0 to 1.5 eV": 0.27}, "shares_at_the_fermi_level_percent": {"Mn 3d": 7, "Au 5d": 6, "Zn 3d": 1, "the rest": 86}, "states_at_the_fermi_level_per_eV_per_atom_of_its_element": {"Mn 3d": 0.32, "Au 5d": 0.05, "Zn 3d": 0.006}}, "ground_state": {"method": "r²SCAN", "program": "our DFT code", "energy_above_hull_meV_per_atom": 21, "magnetic_order": "antiferromagnetic", "kind_of_order_is_decided_in_this_method": false}, "notes_on_the_results": {"notes": ["Within 1.5 eV of the Fermi level the density of states, per eV and atom and averaged over about 0.1 eV, is highest (0.35) at −0.45 eV. Within 1.5 eV of the Fermi level it is lowest (0.23) at +0.70 eV.", "The rest of the states lies in shells that aren't named, such as most elements' outer s, or in no orbital, as between the atoms. At the Fermi level it is so large that the named shells are a poor description. Most metals' empty p shells aren't projected on, so their neighbours' counts and shares take in part of that weight.", "The remaining notes are on the crystal's structure and ground state.", "The magnetic order is undecided, since the lowest states are too close to rank with confidence."]}, "run_times": {"this_property": ["Our DFT code, r²SCAN single point with density of states (30 atoms, 6×6×6 k-mesh, 11×11×11 k-mesh for the density of states, spin-polarised): 17 min on 16 vCPUs (Intel Xeon)."]}}